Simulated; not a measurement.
{"property": "XPS core-level shifts at a defect", "host": "bixbyite In₂O₃", "formula": "In2O3", "space_group": "Ia-3", "defect": "Mg on a site of In next to W on a site of In", "symbol": "Mg_In–W_In(+2)", "charge": 2, "series": ["Core-level shifts of Mg in bixbyite In₂O₃", "Core-level shifts of W in bixbyite In₂O₃", "Core-level shifts of the host's atoms around a guest on a site of In next to W on a site of In in bixbyite In₂O₃"], "method": "Every value is calculated by DFT, and not measured, in the plane-wave PAW program VASP 6.6.1. The cell has 160 sites, on a lattice from r²SCAN in our DFT code, with one mean-value k-point, a cutoff of 410 eV and the PAW files In_d, Mg_GW, O and W_sv. The start is the lowest state of this charge in an earlier search of many sites, shapes and spins, in r²SCAN and HSE06. Its relaxation is in the meta-GGA r²SCAN, as a closed shell. That state's bonds, charges and core levels are used to choose at most three atoms, within 5.5 Å of the defect. On that structure, r²SCAN, the screened hybrid HSE06 and the GGA PBEsol give each one's binding energy as the difference of two total energies (ΔSCF), without and with a whole core hole. Its electron leaves the cell, the valence electrons relax, and the atoms and the other core electrons are held. The hole has no spin, and there is no spin–orbit coupling. Such an energy holds a constant of the PAW file, so only its shift is given, from a reference in the same supercell. Our own code aligns each cell with the perfect one by its far atoms' core levels, and takes out the potential of a charged defect's images, as Kumagai and Oba's point charges (Phys. Rev. B 89, 195205) in the crystal's calculated static permittivity. Bader charges are from critic2, with the smooth valence density summed in the whole density's basins, so they can differ from all-electron ones. The warm-ups start from neutral atoms' density, which in a charged cell draws a harmless warning from VASP's mixer (BRMIX).", "definitions": "A positive shift is to a higher binding energy. It's that between two peaks of one sample, with one Fermi level, in the limit of few defects. A defect that moves the Fermi level also moves all the peaks together, which isn't counted. A charged defect's own potential is counted, with no screening by free carriers or by a nearby defect of the other sign. The initial-state part is from the Kohn–Sham core level in the ground state, and the screening part is the rest, which is negative where the electrons screen the hole better than at the reference. The final state is the one that an SCF with a closed shell reached, and there are no satellites, widths or intensities. Few atoms lie beside a dilute defect, so a shift doesn't show that its peak could be seen. A small v is a vacancy.", "lab_check": "This method missed its lab check, whose mark was a mean miss of 25%. On 36 shifts of a host's atom with one or two known bonds changed, r²SCAN's mean miss was 0.63 eV, or 56% of the measured shifts' mean size (59% in HSE06 and 52% in PBEsol). Of the 34 that were measured at 0.3 eV or more, it gave 33 the right sign and 1 almost no shift, but it gave the smaller shift of Si–H in silicon the wrong sign. All are lines of O, C, Si, Ge or As, so no metal's line was checked, and none was measured at a lone defect in a bulk crystal. They are of the same bond at a surface, at an interface or in a film, where its strain, screening and charge differ. Our shift was too large in 13 of the 14 where our defect was charged (mostly O–H), and too small in 15 of the 22 where it was neutral. On 6 shifts between two forms of a guest, mostly in heavily doped or implanted samples, r²SCAN's mean miss was 2.55 eV (89%), with every sign right. Most of that miss is from two shifts in SiO₂ between forms of opposite charge, which it made about 2.5 times too large.", "known_error": "In our tests in r²SCAN, a cell about twice as large moved 35 shifts at 16 charged defects by a mean 0.02 eV (1.5% of their mean size) and at most 0.08, and 12 shifts at 6 neutral ones by a mean 0.04 eV (6%) and at most 0.15, at a deep defect in silicon. A cutoff of 600 eV with harder PAW files for the light elements moved 20 shifts by a mean 0.01 eV (0.7%). Like atoms' core levels in the perfect cells differ by up to 0.04 eV, and mostly by under 0.01, so a shift of under 0.1 eV means little. Searching 61 defects again, with three times the random moves, found a lower state at 7 of their 183 stable charges (4%).", "notes": ["In our test on one pair of gas molecules, the frozen core of this PAW file for Mg made the Mg 2p shift 13% larger than all-electron ΔSCF's in PySCF."], "lines": [{"line": "Mg 2p", "atom": "Mg1", "which": "the defect's own Mg", "neighbours_in_r²SCAN": "6 O at 2.04 to 2.51 Å", "Bader_charge_in_r²SCAN_e": 1.7, "against": "the line of Mg_In(-1) in the same crystal", "shift_eV": {"r²SCAN": 1.3, "HSE06": 1.34, "PBEsol": 1.25}, "agreement_between_methods": "The three methods agree on the sign. They span 0.09 eV, or 7% of their mean size.", "parts_in_r²SCAN_eV": {"initial_state": 1.29, "screening": 0.01}, "alignment_and_images_included_in_r²SCAN_eV": 0.83, "reference_sites_in_r²SCAN": [{"neighbours": "6 O at 2.15 Å", "Bader_charge_e": 1.7}]}, {"line": "W 4f", "atom": "W2", "which": "the defect's own W", "neighbours_in_r²SCAN": "6 O at 1.85 to 2.11 Å", "Bader_charge_in_r²SCAN_e": 3.01, "against": "the line of W_In(+3) in the same crystal", "shift_eV": {"r²SCAN": -0.39, "HSE06": -0.41, "PBEsol": -0.37}, "agreement_between_methods": "The three methods agree on the sign. They span 0.04 eV, or 10% of their mean size.", "parts_in_r²SCAN_eV": {"initial_state": -0.41, "screening": 0.02}, "alignment_and_images_included_in_r²SCAN_eV": -0.39, "reference_sites_in_r²SCAN": [{"neighbours": "6 O at 1.88 to 2.11 Å", "Bader_charge_e": 3.01}]}, {"line": "O 1s", "atom": "O3", "which": "the O whose bonds the defect changes most, or one of several such, which is on or near a site of its own, 1.9 Å from the nearest part of the defect", "neighbours_in_r²SCAN": "1 W at 1.85 Å and 2 In at 2.29 to 2.42 Å", "Bader_charge_in_r²SCAN_e": -1.17, "against": "the line of O in the perfect crystal", "shift_eV": {"r²SCAN": 1.58, "HSE06": 1.64, "PBEsol": 1.45}, "agreement_between_methods": "The three methods agree on the sign. They span 0.19 eV, or 12% of their mean size.", "parts_in_r²SCAN_eV": {"initial_state": 1.69, "screening": -0.11}, "alignment_and_images_included_in_r²SCAN_eV": 0.45, "reference_sites_in_r²SCAN": [{"neighbours": "4 In at 2.13 to 2.23 Å", "Bader_charge_e": -1.29}]}], "structure_in_r²SCAN": {"shape": "One Mg lies on a 6-fold site of In, with 6 O at 2.04 to 2.51 Å. One W lies on a 6-fold site of In, with 6 O at 1.85 to 2.11 Å. Those two atoms are 3.45 Å apart. The site of In that holds Mg is of kind 1 of 2, which has 6 O at 2.18 Å in the perfect crystal. The site of In that holds W is of kind 2 of 2, which has 6 O at 2.13 to 2.23 Å in the perfect crystal.", "largest_force_eV_per_Å": 0.03, "triplet_above_the_closed_shell_at_this_structure_and_k_point_eV": 2.32, "nearest_and_most_shifted_atoms": {"columns": "atom, x, y and z (Å from the defect's middle), Bader charge (e), and initial-state shift (eV; In 3d, Mg 2p, O 1s and W 4f) from its own site in the perfect crystal, or for one of the defect's own atoms from its reference", "rows": ["Mg1 -1.146 -0.022 1.286 +1.70 +1.29", "W2 1.146 0.022 -1.286 +3.01 -0.41", "O3 0.632 1.221 0.028 -1.17 +1.69", "O4 2.574 -0.796 -0.359 -1.19 +1.68", "O5 2.540 0.847 -2.313 -1.21 +1.49", "O6 0.559 -1.127 -2.718 -1.21 +1.55", "O7 0.004 -1.273 -0.230 -1.28 +1.06", "O8 -2.455 -1.307 2.169 -1.34 +0.03", "O9 -1.969 1.423 2.544 -1.33 +0.06", "O10 -2.286 0.964 -0.168 -1.33 +0.31", "O11 0.268 -0.899 2.559 -1.32 +0.27", "O12 -0.020 1.363 -2.425 -1.26 +1.17", "In13 -3.214 0.023 3.736 +1.93 +0.27", "In14 -1.054 -2.483 3.402 +1.93 +0.35", "In15 -3.543 2.202 1.253 +1.93 +0.35", "In16 1.452 -2.165 1.271 +1.93 +0.79", "In17 -1.083 -2.518 -1.630 +1.93 +0.83", "In18 -1.087 0.058 -3.877 +1.94 +0.90"]}, "references": {"Mg_In(-1)": "One Mg lies on a 6-fold site of In, with 6 O at 2.15 Å. The site of In that holds Mg is of kind 1 of 2, which has 6 O at 2.18 Å in the perfect crystal.", "W_In(+3)": "One W lies on a 6-fold site of In, with 6 O at 1.88 to 2.11 Å. The site of In that holds W is of kind 2 of 2, which has 6 O at 2.13 to 2.23 Å in the perfect crystal."}, "primitive_cell_Å": ["5.0785 5.0785 5.0785", "5.0785 -5.0785 -5.0785", "-5.0785 5.0785 -5.0785"], "supercell_matrix": [[-1, 1, 0], [-1, -1, -2], [-1, -2, -1]], "nearest_image_Å": 14.4}, "run_times": ["r²SCAN relaxation in VASP, with core levels and a triplet's single point, 3 runs (160 atoms): 756 to 1,832 s each on 16 vCPUs (AMD EPYC).", "r²SCAN relaxation of the perfect cell in VASP, with core levels and Bader charges (160 atoms): 545 s on 16 vCPUs (AMD EPYC).", "r²SCAN single point in VASP, and its Bader charges in critic2, 4 runs (160 atoms): 471 to 1,185 s each on 16 vCPUs (AMD EPYC, Intel Xeon).", "r²SCAN single points without a core hole and with each, in VASP, from a semilocal warm-up, 4 runs (160 atoms): 645 to 9,694 s each on 16 vCPUs (AMD EPYC, Intel Xeon).", "HSE06 single point without a core hole, in VASP, from a semilocal warm-up, 4 runs (160 atoms): 1,614 to 2,852 s each on 16 vCPUs (AMD EPYC, Intel Xeon).", "HSE06 single point with a core hole, in VASP, from a semilocal warm-up, 6 runs (160 atoms): 2,223 to 3,463 s each on 16 vCPUs (AMD EPYC).", "PBEsol single points without a core hole and with each, in VASP, from a semilocal warm-up, 4 runs (160 atoms): 446 to 1,888 s each on 16 vCPUs (AMD EPYC).", "PBEsol single point without a core hole, in VASP, from a semilocal warm-up (160 atoms): 215 s on 16 vCPUs (AMD EPYC)."]}